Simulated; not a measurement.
{"formula": "Bi3NbO7", "space_group": "C222_1", "property": "Seebeck coefficient against doping and temperature", "of": {"carriers": "holes"}, "method": {"name": "Boltzmann equation at a constant relaxation time, on HSE06's bands with spin–orbit coupling, as our own script fitted them to its levels and r²SCAN's", "program": "The DFT code and BoltzTraP2 26.3.1"}, "notes": ["BoltzTraP2 interpolated the bands from 183 k-points that symmetry leaves distinct, and misses further points near the edges by about 2 meV.", "Each mass is that of one parabolic band with as many holes and the same conductivity or Seebeck coefficient.", "The values without an axis are for grains of all orientations side by side.", "While one sign of carrier conducts, the coefficient depends on how the relaxation time changes with energy, and not on its length. The second set of values has scattering in proportion to the density of states, which in doped crystals missed measurements by more, nearly always falling short, and sometimes had the wrong sign.", "The highest power factor is sought among the dopings of 10¹⁷ to 10²¹ per cm³ that give the coefficient the carriers' own sign, and leave the Fermi level within 0.5 eV of the gap.", "Doping only moves the Fermi level in the static crystal's bands, which is crude at 10²¹ per cm³. Phonon drag and polarons are left out, and whether the crystal can be so doped or so heated isn't calculated.", "The remaining notes are on the crystal's structure and ground state.", "With spin–orbit coupling a gap in r²SCAN is usually too narrow, so it needn't be nearer the real one than the gap without."], "caution": "Some of these results are doubtful; see the notes after them.", "structure": {"cell": {"a": 7.881, "b": 10.914, "c": 7.612}, "sites": [["Bi", "4a", 0.049, 0, 0], ["Bi", "8c", 0.2381, 0.2564, 0.7586], ["Nb", "4a", 0.5067, 0, 0], ["O", "4b", 0, 0.1354, 0.25], ["O", "4b", 0, 0.5543, 0.25], ["O", "4b", 0, 0.8622, 0.25], ["O", "8c", 0.1601, 0.3701, 0.0537], ["O", "8c", 0.2039, 0.3849, 0.4616]], "relaxed_in": "r²SCAN", "starting_structure": "a calculated one from the Alexandria database"}, "values": {"net_doping_per_cm3": [1e+18, 1e+19, 1e+20, 1e+21], "seebeck_coefficient_microvolt_per_K": {"300 K": [677, 479, 286, 113], "600 K": [753, 555, 357, 162], "900 K": [787, 588, 390, 192]}, "seebeck_coefficient_with_scattering_by_density_of_states_microvolt_per_K": {"300 K": [576, 379, 192, 60], "600 K": [694, 496, 300, 123], "900 K": [751, 553, 355, 166]}, "seebeck_coefficient_by_axis_microvolt_per_K": {"a": {"300 K": [679, 481, 286, 106], "600 K": [748, 550, 352, 156], "900 K": [783, 584, 386, 188]}, "b": {"300 K": [677, 479, 287, 116], "600 K": [755, 557, 359, 164], "900 K": [786, 588, 389, 191]}, "c": {"300 K": [672, 475, 284, 122], "600 K": [762, 564, 366, 174], "900 K": [796, 598, 400, 202]}}, "conductivity_over_relaxation_time_1e18_per_ohm_m_s": {"300 K": [0.014, 0.13, 1.3, 10], "600 K": [0.0086, 0.086, 0.85, 7.3], "900 K": [0.0063, 0.063, 0.62, 5.6]}, "conductivity_over_relaxation_time_by_axis_1e18_per_ohm_m_s": {"a": {"300 K": [0.018, 0.18, 1.8, 14], "600 K": [0.011, 0.11, 1.1, 9.5], "900 K": [0.0081, 0.081, 0.8, 7.1]}, "b": {"300 K": [0.015, 0.15, 1.4, 11], "600 K": [0.0095, 0.095, 0.94, 8.1], "900 K": [0.007, 0.07, 0.69, 6.2]}, "c": {"300 K": [0.0075, 0.075, 0.71, 5.5], "600 K": [0.0049, 0.049, 0.48, 4.3], "900 K": [0.0038, 0.038, 0.37, 3.4]}}, "fermi_level_below_the_valence_band_top_eV": {"300 K": [-0.13, -0.08, -0.01, 0.07], "600 K": [-0.34, -0.22, -0.1, 0.03], "900 K": [-0.57, -0.39, -0.21, -0.02]}, "conductivity_mass_in_electron_masses": {"300 K": [2.1, 2.1, 2.2, 2.8], "600 K": [3.3, 3.3, 3.3, 3.9], "900 K": [4.5, 4.5, 4.5, 5.1]}, "seebeck_mass_in_electron_masses": {"300 K": [4.1, 4.2, 4.2, 4.2], "600 K": [3.7, 3.7, 3.7, 3.4], "900 K": [3.2, 3.2, 3.2, 3.0]}, "highest_power_factor_over_relaxation_time_1e10_W_per_m_K2_s": {"300 K": 15, "600 K": 20, "900 K": 21}, "doping_at_that_power_factor_per_cm3": {"300 K": 5e+20, "600 K": 7e+20, "900 K": 1e+21}, "seebeck_coefficient_at_that_power_factor_microvolt_per_K": {"300 K": 168, "600 K": 188, "900 K": 195}, "gap_of_these_bands_eV": 2.85}, "ground_state": {"method": "r²SCAN", "program": "dft", "energy_above_hull_meV_per_atom": 17, "magnetic_order": "none"}, "notes_on_the_results": {"notes": ["The bands are r²SCAN's, corrected by a fit to HSE06's own levels at 38 k-points. Near the edges the fit misses a point that is left out of it by about 5 meV, on average.", "The bands have a gap of 2.85 eV, against a gap of 2.19 eV in r²SCAN with spin–orbit coupling.", "Within 0.3 eV of their top, the valence bands have maxima at the zone-boundary point k = (0.5, 0.5, 0) (2 valleys), at a point near k = (0, 0.27, 0) (2 valleys, 0.02 eV lower) and at the zone-boundary point k = (0, 0, 0.5) (one valley, 0.09 eV lower). Here k is in the reciprocal axes of the conventional cell. Valleys with a barrier of under 15 meV between them count as one.", "The remaining notes are on the crystal's structure and ground state.", "The crystal lies 17 meV per atom above another structure of this formula, one built by analogy with a form of Sm₃NbO₇, in space group P-1.", "Without spin–orbit coupling, a wide gap in r²SCAN of an oxide of Bi is typically within about 10% of the measured edge of absorption."], "on_the_method": {"known_error": "In our only tests with gaps over 1 eV in r²SCAN, on three oxides and TiCoSb, whose gaps reach 2.2 eV, it fell short of all 14 measured coefficients, typically by a third."}}, "run_times": {"this_property": ["r²SCAN+SOC single point with band energies, 6 runs (22 atoms, 36 k-points): from 28 s (bands at 8 k-points) to 90 s (bands at 66 k-points) on 16 vCPUs (AMD EPYC), summing to 6.6 min.", "Gaussian-process model of a hybrid's correction to the bands, 3 runs: 1 to 2 s each on 4 vCPUs (AMD EPYC), summing to 5 s.", "HSE06+SOC single point with band energies, 5 runs (22 atoms, 3×3×3 k-mesh, bands at 6 k-points, light settings): 3.2 to 4.2 min each on 32 vCPUs (AMD EPYC), summing to 18 min.", "BoltzTraP2, band interpolation and Boltzmann transport (22 atoms, 24 bands, 183 irreducible k-points): 5 s on 4 vCPUs (AMD EPYC).", "BoltzTraP2, band interpolation and search for valleys (22 atoms, 24 bands, 183 irreducible k-points): 2 s on 4 vCPUs (AMD EPYC).", "Together these used 11 vCPU-hours."]}}